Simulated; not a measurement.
{"formula": "Al5Sb3Te3", "space_group": "Pmm2", "property": "band gap under pressure", "method": {"name": "r²SCAN+rVV10, from cells of slightly less and more volume with the shape and atoms relaxed, at 0 K", "program": "dft", "known_error": "In our tests of r²SCAN on nine mostly stiff crystals without moments, the gap's dE/d ln V was on average 1.0 eV from the measured one and its dE/dP 7 meV per GPa, though a soft crystal's error per GPa can be many times that."}, "notes": ["The slopes leave out spin–orbit coupling, which can change them.", "The remaining notes are on the crystal's structure and ground state.", "Without spin–orbit coupling, a narrow gap in r²SCAN+rVV10 of a compound of Sb, Te, Hg or Tl can be too wide as well as too narrow."], "structure": {"cell": {"a": 4.283, "b": 12.847, "c": 6.114}, "sites": [["Al", "1a", 0, 0, 0], ["Al", "2g", 0, 0.342, 0.0114], ["Al", "2h", 0.5, 0.1699, 0.5034], ["Sb", "1c", 0.5, 0, 0.2555], ["Sb", "2g", 0, 0.1724, 0.7588], ["Te", "1b", 0, 0.5, 0.757], ["Te", "2h", 0.5, 0.3457, 0.2786]], "relaxed_in": "r²SCAN+rVV10", "starting_structure": "a calculated one from the Alexandria database"}, "values": {"gap_slope_with_pressure_meV_per_GPa": null, "gap_slope_with_log_volume_eV": null, "least_direct_gap_slope_with_log_volume_eV": 1.72, "hydrostatic_bulk_modulus_GPa": 41.3}, "ground_state": {"method": "r²SCAN+rVV10", "program": "dft", "energy_above_hull_meV_per_atom": 7, "band_gap_eV": 1.17, "band_gap_with_spin_orbit_eV": 1.13, "magnetic_order": "none"}, "notes_on_the_results": {"notes": ["With 2% less and more volume (steps of 0.02 in ln V), and the shape and atoms relaxed, the pressure changes by +0.86 and −0.79 GPa, which is a bulk modulus of 41.3 GPa. Each 1% of volume changes a by 0.30%, b by 0.30% and c by 0.40%.", "The r²SCAN+rVV10 gap changes by −14 meV when squeezed and by −35 meV when stretched. Those make no single slope, as the bottom of the conduction bands moves to another k-point when squeezed. The squeezed side alone gives a dE/d ln V of 0.72 eV and the stretched side −1.76, and neither counts as a result.", "The least direct gap changes by −38 meV when squeezed and by +31 meV when stretched, so its dE/d ln V is 1.72 eV and its dE/dP is −41.7 meV per GPa."]}, "run_times": {"this_property": ["r²SCAN+rVV10 relaxation in a fixed cell, 8 runs (11 atoms, 120 k-points): from 10 s (1 step) to 27 s (4 steps) on 16 vCPUs (AMD EPYC), summing to 2.5 min.", "r²SCAN+rVV10 single point with band energies, 3 runs (11 atoms, bands at 39 k-points): from 9 s to 13 s (both of those: 30 k-points) on 16 vCPUs (AMD EPYC), summing to 31 s.", "Together these used 48 vCPU-minutes."]}}